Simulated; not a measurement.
{"formula": "TlV5S8", "space_group": "Cm", "property": "piezoelectric response", "method": {"name": "r²SCAN, from the Berry phases and stresses of strained cells, the Born charges and the vibrations at Γ, at 0 K, with those charges from Berry phases, and with the electronic permittivity in PBEsol+U (U = 2.4 eV on V), in its magnetic order", "program": "dft", "known_error": "In our tests of r²SCAN on three crystals like wurtzite, d₃₃ was 2 to 20% from the measured one, and a soft crystal's coefficients, or those whose electrons' and atoms' parts largely cancel, can be much further off; none of those tests was on a magnet."}, "notes": ["The coefficients are the independent ones of one domain, in Voigt's notation, with x along a and y in the plane of a and b. e is for a held strain, and d for a free crystal. Both change sign in the inverted crystal.", "The values leave out spin–orbit coupling.", "The remaining notes are on the crystal's structure and ground state.", "r²SCAN can choose the wrong magnetic order, or give one to a crystal that really has none."], "caution": "The crystal's structure or ground state is in some doubt; see the notes after the results.", "structure": {"cell": {"a": 17.69, "b": 3.495, "c": 8.598, "beta": 105.21}, "sites": [["Tl", "2a", 0, 0, 0], ["V", "2a", 0.1534, 0, 0.4715], ["V", "2a", 0.2067, 0, 0.8414], ["V", "2a", 0.4902, 0, 0.4981], ["V", "2a", 0.7841, 0, 0.1401], ["V", "2a", 0.8462, 0, 0.5097], ["S", "2a", 0.0718, 0, 0.6522], ["S", "2a", 0.2595, 0, 0.3322], ["S", "2a", 0.3328, 0, 0.0032], ["S", "2a", 0.4116, 0, 0.6785], ["S", "2a", 0.58, 0, 0.3169], ["S", "2a", 0.6586, 0, 0.9797], ["S", "2a", 0.7372, 0, 0.6525], ["S", "2a", 0.9214, 0, 0.3272]], "relaxed_in": "r²SCAN", "starting_structure": "a calculated one from the Materials Project"}, "values": {"largest_longitudinal_e_C_per_m2": 0.24, "largest_longitudinal_d_pC_per_N": 3.3, "largest_shear_d_pC_per_N": 8.0, "size_of_hydrostatic_d_pC_per_N": 1.0, "largest_longitudinal_g_mV_m_per_N": 11.3, "largest_thickness_coupling_k2_percent": 0.2, "largest_shear_thickness_coupling_k2_percent": 0.5, "largest_clamped_film_e31f_C_per_m2": 0.29, "largest_harvesting_figure_GPa": 0.31, "e_C_per_m2": {"e11": 0.16, "e12": 0.12, "e13": -0.12, "e15": -0.03, "e24": -0.17, "e26": 0.19, "e31": 0.11, "e32": 0.02, "e33": -0.1, "e35": -0.13}, "d_pC_per_N": {"d11": 1.7, "d12": 1.0, "d13": -1.9, "d15": -0.5, "d24": -5.5, "d26": 5.9, "d31": 1.2, "d32": 0.3, "d33": -1.0, "d35": -3.4}, "elastic_constants_GPa": {"C11": 115, "C12": 34.9, "C13": 39.5, "C22": 145, "C23": 41.0, "C33": 115, "C44": 44.6, "C55": 35.0, "C66": 43.4, "C15": 1.2, "C25": 7.1, "C35": 13.0, "C46": 12.0}}, "ground_state": {"method": "r²SCAN", "program": "dft", "energy_above_hull_meV_per_atom": 0, "magnetic_order": "ferrimagnetic"}, "notes_on_the_results": {"notes": ["Perturbation theory here doesn't take r²SCAN with spin, so the electronic permittivity, on which k² and g rest in part, is PBEsol+U's. HSE06 gave no electronic permittivity. The electrons, or their response, did not reach self-consistency. So PBEsol stood in for HSE06, with a U of 2.4 eV on V. In our tests PBEsol+U's value was 8 to 34% above HSE06's in seven magnets, and 81% in one with a narrow gap, so it doesn't compare well with another crystal's in HSE06.", "The longitudinal e is largest in size along (x, y, z) = (−0.63, 0.76, 0.15), at −0.24 C/m². Of that, −0.18 comes from the electrons with the atoms held, and −0.06 from the atoms' shifts, to which the vibration at 239 cm⁻¹ (93% S, by kinetic energy) gives −0.09.", "A plate's most nearly longitudinal thickness vibration has a coupling k² of up to 0.2%, with the plate's normal along (x, y, z) = (−0.77, 0.62, 0.17). Along it, the static permittivity with the cell held is 29.7, and the stiffness against stretching is 116 GPa. A shear thickness vibration's k² is up to 0.5%, with the normal along b. Its motion is along (x, y, z) = (0.72, 0.00, −0.69), with an e of 0.26 C/m² in size and a stiffness at zero field of 32.0 GPa. The static permittivity along that normal is 45.4.", "In a film that its substrate holds in the plane, the transverse coefficient e₃₁,f, which is the charge on its faces for a stretch in the plane, is up to 0.29 C/m² in size, with the film's normal along (x, y, z) = (−0.16, 0.78, 0.60). With that normal, e₃₁,f is +0.29 C/m² for a stretch along (x, y, z) = (0.65, 0.54, −0.53), against −0.01 for one across that. Of the +0.29, +0.17 comes from the electrons with the atoms held, and +0.12 from the atoms' shifts, to which the vibration at 239 cm⁻¹ (93% S, by kinetic energy) gives +0.11. The harvesting figure e₃₁,f²/ε is up to 0.31 GPa, with the normal along (x, y, z) = (0.30, 0.30, 0.91), where e₃₁,f is 0.27 C/m² in size and the film's relative permittivity is 26.1.", "In size, the largest longitudinal d is 3.3 pC/N, along (x, y, z) = (−0.57, 0.80, 0.20). The largest voltage coefficient g of a plate with electrodes on its faces, which is d over the free crystal's permittivity, both along its normal, is 11.3 mV m/N, along (x, y, z) = (0.80, 0.60, −0.10). The largest shear coefficient of any cut is 8.0 pC/N in size, with the field along b, and the shear in a plane that contains the field. The hydrostatic coefficient, which is the polarisation that an equal pressure on all sides gives, is 1.0 pC/N in size.", "For comparison, the crystal was relaxed again and calculated wholly in PBEsol, with a U of 2.4 eV on V. Its volume there is 1.8% smaller, and its space group is P1. Its gap on the k-mesh is then 0.41 eV. That gives a largest longitudinal e of 0.94 C/m² and d of 10.7 pC/N. That relaxation, and any run in PBEsol with phonons or Berry phases, count in this record's times, but not in its values.", "The remaining notes are on the crystal's structure and ground state.", "The crystal's relaxation began in space group C2/m with 14 atoms in the primitive cell, and didn't keep that symmetry.", "Against the structure on which the magnetic orders were first compared, the lowest one's relaxation shifts atoms by up to 0.13 Å.", "Calculated moments can open a gap as narrow as this crystal's in one that is really a metal, as r²SCAN's do in TaSe₂, though a real gap may also be wider."]}, "run_times": {"this_property": ["r²SCAN finite-difference Γ-point phonons with their ground state (14 atoms, 192 k-points, spin-polarised): 33 min on 16 vCPUs (Intel Xeon).", "r²SCAN single point with Berry-phase polarisation, 66 runs (14 atoms, spin-polarised): from 50 s to 7.1 min (both of those: 605 k-points) on 16 vCPUs, summing to 2.8 h.", "HSE06 single point (14 atoms, 40 k-points, spin-polarised): 59 s on 16 vCPUs (AMD EPYC).", "HSE06 DFPT permittivity and Born charges with their ground state, stopped by an error, 2 runs (14 atoms, 40 k-points, spin-polarised): 16 to 19 min each on 32 vCPUs (Intel Xeon).", "PBEsol+U single point, 26 runs (14 atoms, spin-polarised): from 13 s (24 k-points, light settings) to 1.9 min (60 k-points) on 4 vCPUs (Intel Xeon), summing to 18 min.", "PBEsol+U single point, 2 runs (14 atoms, 192 k-points, spin-polarised): 37 to 40 s each on 16 vCPUs (Intel Xeon).", "PBEsol+U search for the lowest filling of the orbitals, 4 runs (14 atoms, spin-polarised, light settings): from 32 s (16 k-points) to 3.2 min (15 k-points) on 4 vCPUs (Intel Xeon), summing to 4.9 min.", "PBEsol+U single point with band energies, 5 runs (14 atoms, spin-polarised): from 40 s (192 k-points, bands at 15 k-points) to 81 s (192 k-points, bands at 275 k-points) on 16 vCPUs (Intel Xeon), summing to 5.1 min.", "PBEsol+U DFPT permittivity and Born charges with their ground state (14 atoms, 192 k-points, further k-points of its own for the field's response, spin-polarised): 15 min on 16 vCPUs (Intel Xeon).", "PBEsol+U relaxation, 4 runs (14 atoms, spin-polarised): from 20 s (72 k-points, 2 steps) to 1.8 min (176 k-points, 2 steps) on 16 vCPUs (Intel Xeon), summing to 4.7 min.", "PBEsol+U DFPT Γ-point phonons, permittivity and Born charges with their ground state (14 atoms, 176 k-points, further k-points of its own for the field's response, spin-polarised): 14 min on 16 vCPUs (Intel Xeon).", "PBEsol+U DFPT Γ-point phonons with their ground state (14 atoms, 648 k-points, spin-polarised): 39 min on 16 vCPUs (Intel Xeon).", "PBEsol+U single point with Berry-phase polarisation, 13 runs (14 atoms, 390 k-points, spin-polarised): 83 s to 3.9 min each on 16 vCPUs (Intel Xeon), summing to 26 min.", "Together these used 102 vCPU-hours."]}}